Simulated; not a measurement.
{"formula": "CuIn2F8", "space_group": "C2/m", "property": "orbital make-up of the electronic states", "method": {"name": "r²SCAN+U (U = 3 eV on Cu), with Löwdin's projections of the states", "program": "our DFT code", "known_error": "In our tests on eleven compounds of Cr to Ni, VASP's U, which acts on other orbitals than our DFT code's, gave the d states 1 to 9 points more of the valence edge, in one made the lowest empty state another band's, and moved the d states' centre up by up to 0.4 eV and the anion's p down by up to 0.6 in the five where those were compared, while another choice of orbitals often changes a share by 10 to 60% of itself."}, "notes": ["Our DFT code projects the states on free atoms' orbitals, made orthogonal by Löwdin's method, and our own script averages over energy, so counts and shares are approximate.", "A shell's centre is the mean energy of the middle 80% of its filled states, over all its element's atoms, and its marks are the means around their 10% and 90% points. Its count includes its share of the bonds, so a formally empty shell has one too.", "What a shell has below the lowest energy that is counted, as in the 2s bands of N, O and F, is left out, so its count can be short.", "Energies are from the valence-band top, and states are counted down to −12 eV, or −17 for In 5s. A shell may have gaps between its marks, so its centre is a mean and needn't be a level. Weight in a distant band can pull a mark far out, and the centre too.", "The U lowers the filled states of the shell that it acts on and raises the empty ones, so these figures depend on its size.", "The shares of the highest filled and the lowest empty state are means over any states that are degenerate with them. Those within 0.3 eV can differ, since a flatter band nearby can outweigh that state.", "The rest of the states lies in shells that aren't named, such as most elements' outer s, or in no orbital, as between the atoms. Most metals' empty p shells aren't projected on, so their neighbours' counts and shares take in part of that weight.", "These states are calculated without spin–orbit coupling, which would split In 5p.", "The remaining notes are on the crystal's structure and ground state.", "In our tests on five chlorides and bromides, the gap in r²SCAN with a U was up to 1.5 eV too narrow. We have tested no fluoride, whose gap may be several eV too narrow.", "r²SCAN+U can choose the wrong magnetic order, or give one to a crystal that really has none."], "caution": "The crystal's structure or ground state is in some doubt; see the notes after the results.", "values": {"filled_shells": {"Cu 3d": {"electrons_per_atom": 9.1, "centre_eV": -2.7, "lower_mark_eV": -4.9, "upper_mark_eV": -0.8}, "In 5s": {"electrons_per_atom": 0.4, "centre_eV": -5.56, "lower_mark_eV": -6.4, "upper_mark_eV": -3.9}, "In 5p": {"electrons_per_atom": 0.5, "centre_eV": -3.86, "lower_mark_eV": -4.9, "upper_mark_eV": -2.4}, "F 2p": {"electrons_per_atom": 5.6, "centre_eV": -2.78, "lower_mark_eV": -4.9, "upper_mark_eV": -1.4}}, "shares_within_0.3_eV_of_the_valence_band_top_percent": {"Cu 3d": 60, "F 2p": 38, "the rest": 2}, "shares_within_0.3_eV_of_the_conduction_band_bottom_percent": {"Cu 3d": 78, "F 2p": 13, "In 5s": 3, "In 5p": 1, "the rest": 5}, "shares_of_the_highest_filled_state_percent": {"Cu 3d": 57, "F 2p": 42, "the rest": 2}, "shares_of_the_lowest_empty_state_percent": {"Cu 3d": 75, "F 2p": 12, "In 5s": 6, "the rest": 8}}, "structure": {"cell": {"a": 8.78, "b": 6.645, "c": 4.91, "beta": 104.29}, "sites": [["Cu", "2a", 0, 0, 0], ["In", "4i", 0.3196, 0, 0.5717], ["F", "4i", 0.1433, 0, 0.7802], ["F", "4i", 0.4343, 0, 0.2398], ["F", "8j", 0.1496, 0.1959, 0.2831]], "relaxed_in": "r²SCAN+U (U = 3 eV on Cu)", "starting_structure": "a calculated one from the Alexandria database"}, "ground_state": {"method": "r²SCAN+U", "program": "our DFT code", "energy_above_hull_meV_per_atom": 26, "magnetic_order": "antiferromagnetic"}, "notes_on_the_results": {"notes": ["The remaining notes are on the crystal's structure and ground state.", "The electrons with a U may settle in several states, and this is the lowest that a search found in this cell."]}, "run_times": {"this_property": ["Our DFT code, r²SCAN+U single point with density of states (22 atoms, 5×5×5 k-mesh, 11×11×11 k-mesh for the density of states, spin-polarised): 89 s on 16 vCPUs (AMD EPYC)."]}}